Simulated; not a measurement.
{"formula": "La2IrPd3Si4", "space_group": "P-4m2", "property": "relaxed structure and formation energy", "method": {"name": "r²SCAN", "program": "dft", "known_error": "On alloys and other crystals with few anions or none in our tests, it missed measured formation enthalpies by 0.05 eV per atom and volumes by 1.5% on average. Its competing phases and elements may have used any of our builds. Put on one zero, their energies agreed within 0.13 meV per atom in nine of ten, but about one magnetic run in fifty ended in another state."}, "notes": ["A learned potential took the relaxation's first steps, and DFT finished it. No distortion of lower symmetry was looked for, except any that an order of spins or orbitals brings, so the crystal may be unstable against one.", "The values with spin–orbit coupling rest on a further run, with no atom moved. All the others leave it out.", "The hull is built from a list of measured and predicted phases of these elements, in the same method. Most of those were relaxed by a learned potential and then loosely by DFT, which in a few left the potential's cell as it was.", "In our tests the cohesive energies of 22 transition metals missed by 0.4 eV per atom on average, and a compound carries its elements' errors in proportion.", "The states at the Fermi level are averaged over about 0.1 eV.", "A label such as Pd1 counts that element's sites, in the structure's order.", "The formation energy is relative to double hcp La, fcc Ir, fcc Pd (ferromagnetic in r²SCAN, unlike the real metal; the moments lower that metal by about 10 meV per Pd atom) and diamond Si.", "Our list of phases has no other structure of this formula, so none was compared."], "structure": {"cell": {"a": 4.24, "c": 10.079}, "sites": [["La", "2g", 0, 0.5, 0.256], ["Ir", "1a", 0, 0, 0], ["Pd", "1b", 0.5, 0.5, 0], ["Pd", "2g", 0, 0.5, 0.6233], ["Si", "1c", 0.5, 0.5, 0.5], ["Si", "1d", 0, 0, 0.5], ["Si", "2g", 0, 0.5, 0.8754]], "relaxed_in": "r²SCAN", "before_relaxation": {"source": "a calculated one from the Alexandria database", "space_group": "P-4m2", "cell": {"a": 4.266, "c": 10.073}, "sites": [["La", "2g", 0, 0.5, 0.2564], ["Ir", "1a", 0, 0, 0], ["Pd", "1b", 0.5, 0.5, 0], ["Pd", "2g", 0, 0.5, 0.6253], ["Si", "1c", 0.5, 0.5, 0.5], ["Si", "1d", 0, 0, 0.5], ["Si", "2g", 0, 0.5, 0.8744]]}}, "values": {"formation_energy_eV_per_atom": -0.958, "energy_above_hull_meV_per_atom": 42, "cohesive_energy_eV_per_atom": 5.55, "band_gap_eV": 0.0, "states_at_fermi_level_per_eV_per_atom": 0.51, "unenhanced_sommerfeld_coefficient_mJ_per_K2_per_mol_of_atoms": 1.2, "density_g_per_cm3": 8.26, "volume_Å3_per_atom": 18.12, "magnetic_order": "none", "formation_energy_with_spin_orbit_eV_per_atom": -0.956, "band_gap_with_spin_orbit_eV": 0.0, "states_at_fermi_level_with_spin_orbit_per_eV_per_atom": 0.51, "dimensions_of_bonding": 3, "is_polar": false, "nearest_neighbours_Å": {"Ir–Si": 2.46, "Pd–Si": 2.46, "La–Pd": 3.24}, "neighbours": {"La": "6 Pd (4 at 3.24 and 2 at 3.34 Å), 8 Si (4 at 3.25 and 4 at 3.28 Å) and 2 Ir at 3.34 Å [1 more Si at 3.84 Å]", "Ir": "4 Si at 2.46 Å, 4 Pd at 3.00 Å and 4 La at 3.34 Å", "Pd1": "4 Si at 2.46 Å, 4 Ir at 3.00 Å and 4 La at 3.34 Å", "Pd2": "5 Si (4 at 2.46 and 1 at 2.54 Å) and 4 La at 3.24 Å", "Si1 and Si2": "4 Pd at 2.46 Å, 4 Si at 3.00 Å and 4 La at 3.25 Å", "Si3": "2 Ir at 2.46 Å, 3 Pd (2 at 2.46 and 1 at 2.54 Å) and 4 La at 3.28 Å [1 more La at 3.84 Å]"}, "shortest_distances_of_other_pairs_Å": {"Pd–Pd": 3.89}, "lowest_mixture_of_other_formulas": [{"formula": "LaPd2Si2", "space_group": "I4/mmm", "share_of_atoms": 0.75, "formation_energy_eV_per_atom": -0.958, "structure_is_from": "the Materials Project"}, {"formula": "LaIr2Si2", "space_group": "I4/mmm", "share_of_atoms": 0.25, "formation_energy_eV_per_atom": -1.125, "structure_is_from": "the Materials Project"}], "energy_above_that_mixture_meV_per_atom": 42}, "notes_on_the_results": {"notes": ["No lower state came from starting with parallel or opposed spins."]}, "run_times": {"relaxation_and_ground_state": ["The learned potential PET-MAD, first guess at the structure, which DFT may not use (10 atoms): 14 s on 4 vCPUs (AMD EPYC).", "r²SCAN single point, 8 runs (10 atoms): from 8 s (200 k-points, light settings) to 28 s (486 k-points) on 4 vCPUs (AMD EPYC), summing to 2.2 min.", "r²SCAN single point, 3 runs (20 atoms, spin-polarised, light settings): from 16 s (100 k-points) to 24 s (128 k-points) on 16 vCPUs (AMD EPYC), summing to 57 s.", "r²SCAN relaxation (10 atoms, 200 k-points, 4 steps): 26 s on 4 vCPUs (AMD EPYC).", "r²SCAN relaxation (10 atoms, 486 k-points, 4 steps): 16 s on 16 vCPUs (AMD EPYC).", "r²SCAN single point with band energies (10 atoms, 256 k-points, bands at 126 k-points): 14 s on 16 vCPUs (AMD EPYC).", "r²SCAN single point with density of states (10 atoms, 147 k-points, 1,176-point k-mesh for the density of states): 22 s on 4 vCPUs (AMD EPYC).", "r²SCAN+SOC single point with density of states (10 atoms, 147 k-points, 1,176-point k-mesh for the density of states): 31 s on 16 vCPUs (AMD EPYC).", "Together these used 45 vCPU-minutes."]}}